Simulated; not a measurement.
{"material": "amorphous Ti₀.₉Si₀.₁O₂ on 3C-SiC", "family": "amorphous insulators on silicon, germanium and other cubic channels", "design": {"channel": "3C-SiC", "host": "Ti", "guest": "Si", "share": 0.1, "nitrogen": 0}, "what": "one cell of amorphous Ti₀.₉Si₀.₁O₂", "formula": "Ti32O72Si4", "method": "Quenched from the melt with the learned potential PET-MAD, which also gave the vibrations, and relaxed with its cell in r²SCAN (our DFT code). The gap with vibrations is from one snapshot, so its difference from the gap at rest is noisy. A gap is at Γ. It passes over one filled level for every 20 anions, and up to as many empty ones that are spread over fewer than ten atoms. The number of empty levels that are passed over is 2 in r²SCAN, 0 in HSE06, and in dielectric-dependent PBE0 0 at rest and 4 in the snapshot. So those four gaps may not all end on the same level. With no empty level passed over in each, and the same filled ones, the gaps would be 3.14, 4.35, 5.05 and 4.81 eV. Our DFT code is version 0.2.0, and VASP is version 6.6.1, in our patched build r10. PET-MAD gives forces in two ways, as the gradient of its energy and by a quicker direct prediction, which needn't agree with it. This cell was quenched with the gradient, and the glasses in the method's own check against measurements with the direct forces. The optical permittivity is from r²SCAN in VASP.", "check_against_measurements": {"summary": "This method failed its check, against internal photoemission from one group on 12 channels and photoemission from seven groups on silicon. Between channels, a change in the insulator's conduction edge over the channel's valence edge was 0.68 eV off (root mean square), where 0.5 was allowed and predicting no change gives 0.70. A change of insulator was 0.69 eV off for electrons, against 0.64, and 0.87 for holes, against 0.92. Without silica, both were about twice as far off as predicting no change. Against internal photoemission, the conduction edges of insulators other than silica lay 0.5 eV too low on silicon, on average, and 0.5 eV too high on germanium. Barriers for holes were 0.7 eV too high on average, and Al₂O₃'s and HfO₂'s on silicon 0.9 to 2.3 eV too high. Nine of the alloy channels weren't compared, SiGe among them. The channel's gap, which the barrier for electrons subtracts, is unchecked, as are the density, the permittivity and the bonds.", "properties": {}}, "caveats": ["By our own rule, a cell is partly crystallised if its cations' strongest Bragg peak is over half a perfect crystal's. Glassy ones have 0.15 to 0.4 of it, and some lie between.", "The hybrid's gaps of these glasses can miss those of real films by about 2 eV either way. Silica's is 9.9 eV against a measured 8.9 (Afanas'ev and Stesmans, 2000)."], "quench_ps": 14.1, "partly_crystallised": false, "density_g_cm3": 3.046, "optical_permittivity_zz": 4.129, "gap_ev": {"r2scan": 3.358, "hse06": 4.353, "dielectric_dependent_pbe0": 5.048, "dielectric_dependent_pbe0_with_vibrations": null}, "cations": {"Si": {"anions_around": 4.0, "median_bond_angstrom": 1.624}, "Ti": {"anions_around": 5.031, "median_bond_angstrom": 1.892}}, "largest_force_left_ev_angstrom": 0.05, "structure_from_learned_potential": {"lattice_angstrom": [[11.581, 0.0, 0.0], [0.0, 11.581, 0.0], [0.0, 0.0, 11.581]], "sites_fractional": [["O", 0.0222, 0.4262, 0.1563], ["O", 0.1066, 0.3108, 0.3339], ["Si", 0.3509, 0.1098, 0.809], ["O", 0.2919, 0.1232, 0.6822], ["O", 0.8419, 0.3712, 0.3094], ["O", 0.8454, 0.4468, 0.9259], ["O", 0.202, 0.2426, 0.1012], ["O", 0.7294, 0.0715, 0.4228], ["O", 0.4277, 0.127, 0.1121], ["Ti", 0.114, 0.6646, 0.3469], ["O", 0.616, 0.2484, 0.3611], ["Ti", 0.5111, 0.9977, 0.13], ["O", 0.5609, 0.0053, 0.3031], ["O", 0.6492, 0.7503, 0.0365], ["O", 0.9113, 0.2838, 0.7489], ["O", 0.2908, 0.5508, 0.837], ["O", 0.25, 0.3334, 0.5145], ["O", 0.0753, 0.3688, 0.9056], ["Ti", 0.6367, 0.6495, 0.4223], ["O", 0.3883, 0.3904, 0.0608], ["O", 0.7798, 0.2143, 0.9401], ["O", 0.0511, 0.5767, 0.7794], ["Ti", 0.503, 0.4914, 0.0865], ["Ti", 0.3543, 0.6886, 0.8109], ["Ti", 0.5735, 0.0928, 0.4297], ["Ti", 0.7948, 0.2476, 0.3809], ["O", 0.9288, 0.6314, 0.601], ["O", 0.4323, 0.848, 0.1854], ["Ti", 0.8588, 0.2004, 0.6343], ["O", 0.402, 0.7221, 0.6486], ["Ti", 0.6172, 0.0299, 0.7237], ["Ti", 0.2872, 0.0456, 0.5469], ["Ti", 0.7317, 0.0067, 0.2654], ["Si", 0.5681, 0.379, 0.3225], ["Ti", 0.8178, 0.137, 0.0638], ["O", 0.1543, 0.6617, 0.5932], ["O", 0.4886, 0.0859, 0.7933], ["O", 0.0166, 0.7597, 0.4288], ["O", 0.2792, 0.0074, 0.8744], ["Ti", 0.712, 0.4983, 0.8614], ["O", 0.1152, 0.6015, 0.008], ["O", 0.4636, 0.6533, 0.3634], ["Ti", 0.0791, 0.7179, 0.0998], ["Ti", 0.6428, 0.4315, 0.5816], ["O", 0.5042, 0.9224, 0.9943], ["O", 0.972, 0.0796, 0.6497], ["O", 0.5017, 0.361, 0.5826], ["Ti", 0.3934, 0.3044, 0.4854], ["Ti", 0.6683, 0.7773, 0.8738], ["O", 0.7905, 0.6971, 0.4393], ["Ti", 0.7568, 0.7232, 0.1582], ["O", 0.6836, 0.4173, 0.7354], ["O", 0.6286, 0.5847, 0.5766], ["Ti", 0.1964, 0.8771, 0.8876], ["O", 0.7424, 0.1159, 0.7023], ["O", 0.5893, 0.4115, 0.1899], ["O", 0.0121, 0.5274, 0.3823], ["O", 0.8092, 0.1491, 0.2356], ["Ti", 0.013, 0.9357, 0.658], ["Ti", 0.4595, 0.7714, 0.0308], ["O", 0.7898, 0.8757, 0.8745], ["O", 0.1027, 0.8596, 0.0172], ["O", 0.6543, 0.685, 0.2635], ["O", 0.1864, 0.0857, 0.4391], ["O", 0.1616, 0.9203, 0.5922], ["O", 0.3377, 0.2229, 0.8883], ["Ti", 0.0648, 0.167, 0.385], ["Ti", 0.5105, 0.8388, 0.6009], ["O", 0.59, 0.4926, 0.9608], ["O", 0.5003, 0.709, 0.8784], ["O", 0.636, 0.4698, 0.4038], ["O", 0.2035, 0.7159, 0.2093], ["O", 0.9528, 0.2357, 0.0559], ["Ti", 0.3679, 0.7222, 0.2759], ["O", 0.7585, 0.3026, 0.5391], ["Ti", 0.1392, 0.5086, 0.886], ["Si", 0.9038, 0.7355, 0.5096], ["O", 0.234, 0.788, 0.7625], ["Ti", 0.3437, 0.2434, 0.0431], ["O", 0.2246, 0.5444, 0.3814], ["Ti", 0.1392, 0.4338, 0.4421], ["O", 0.374, 0.913, 0.5469], ["O", 0.2628, 0.7638, 0.4127], ["O", 0.8123, 0.5739, 0.1578], ["O", 0.6003, 0.8673, 0.7405], ["Ti", 0.9227, 0.5039, 0.244], ["O", 0.5873, 0.7956, 0.4838], ["O", 0.9015, 0.0119, 0.0278], ["Ti", 0.9195, 0.3144, 0.9072], ["O", 0.9282, 0.194, 0.465], ["O", 0.0745, 0.4515, 0.5881], ["O", 0.9118, 0.7609, 0.0488], ["O", 0.0005, 0.6607, 0.2251], ["O", 0.0377, 0.1291, 0.2427], ["O", 0.4336, 0.6338, 0.1256], ["O", 0.7912, 0.8713, 0.2354], ["Si", 0.05, 0.5772, 0.6403], ["O", 0.5687, 0.0112, 0.5771], ["O", 0.4143, 0.1423, 0.4727], ["Ti", 0.9313, 0.8818, 0.9525], ["O", 0.8981, 0.8532, 0.5896], ["O", 0.4303, 0.3697, 0.347], ["O", 0.7327, 0.65, 0.8227], ["Ti", 0.0659, 0.2734, 0.1648], ["O", 0.313, 0.7743, 0.958], ["O", 0.0371, 0.9009, 0.8159], ["Ti", 0.2536, 0.7801, 0.5697], ["O", 0.6676, 0.04, 0.1146]]}, "structure_after_r2scan": {"lattice_angstrom": [[11.482, -0.25, 0.108], [-0.25, 11.446, 0.124], [0.108, 0.124, 11.606]], "sites_fractional": [["O", 0.0313, 0.4427, 0.1562], ["O", 0.1211, 0.3243, 0.3337], ["Si", 0.3561, 0.1116, 0.8039], ["O", 0.3013, 0.1293, 0.6761], ["O", 0.8531, 0.37, 0.3083], ["O", 0.8527, 0.4556, 0.9248], ["O", 0.1945, 0.2406, 0.0955], ["O", 0.7271, 0.0677, 0.4255], ["O", 0.4147, 0.1111, 0.1094], ["Ti", 0.1071, 0.684, 0.3384], ["O", 0.6215, 0.2471, 0.3638], ["Ti", 0.5035, 0.9865, 0.1309], ["O", 0.554, 0.0028, 0.3065], ["O", 0.6441, 0.7419, 0.0415], ["O", 0.9188, 0.2874, 0.7518], ["O", 0.2873, 0.543, 0.8462], ["O", 0.2618, 0.367, 0.52], ["O", 0.0766, 0.3669, 0.9209], ["Ti", 0.6396, 0.6497, 0.4282], ["O", 0.3977, 0.3757, 0.0711], ["O", 0.7755, 0.2165, 0.9408], ["O", 0.052, 0.5494, 0.7629], ["Ti", 0.5089, 0.4864, 0.0916], ["Ti", 0.35, 0.6844, 0.8125], ["Ti", 0.5702, 0.0896, 0.4326], ["Ti", 0.7992, 0.2432, 0.3828], ["O", 0.9309, 0.6254, 0.5963], ["O", 0.4289, 0.8384, 0.1832], ["Ti", 0.869, 0.2048, 0.6351], ["O", 0.3971, 0.7181, 0.6476], ["Ti", 0.6213, 0.0269, 0.7301], ["Ti", 0.2871, 0.0421, 0.5476], ["Ti", 0.7256, 0.0029, 0.2695], ["Si", 0.5782, 0.3795, 0.3281], ["Ti", 0.8094, 0.1355, 0.0661], ["O", 0.1618, 0.6327, 0.5711], ["O", 0.4952, 0.0915, 0.7951], ["O", 0.0206, 0.7746, 0.4339], ["O", 0.2819, 0.9992, 0.8607], ["Ti", 0.7183, 0.5027, 0.8625], ["O", 0.0976, 0.6229, 0.9929], ["O", 0.4642, 0.6433, 0.3798], ["Ti", 0.0683, 0.7322, 0.0954], ["Ti", 0.6534, 0.4294, 0.5861], ["O", 0.5085, 0.9147, 0.9931], ["O", 0.983, 0.084, 0.6479], ["O", 0.5118, 0.3505, 0.5908], ["Ti", 0.3971, 0.3055, 0.4965], ["Ti", 0.6597, 0.7772, 0.8805], ["O", 0.7952, 0.6988, 0.4383], ["Ti", 0.7558, 0.7201, 0.1591], ["O", 0.6969, 0.4184, 0.7377], ["O", 0.6296, 0.5826, 0.5815], ["Ti", 0.1919, 0.869, 0.8822], ["O", 0.7518, 0.1131, 0.7028], ["O", 0.5987, 0.4126, 0.1946], ["O", 0.0244, 0.5403, 0.3742], ["O", 0.8072, 0.1474, 0.2374], ["Ti", 0.0127, 0.9369, 0.6567], ["Ti", 0.4489, 0.7652, 0.0385], ["O", 0.7757, 0.8942, 0.8749], ["O", 0.0983, 0.8739, 0.0136], ["O", 0.6528, 0.675, 0.2675], ["O", 0.1875, 0.093, 0.4436], ["O", 0.1626, 0.914, 0.5934], ["O", 0.3373, 0.221, 0.8856], ["Ti", 0.0713, 0.1771, 0.3868], ["Ti", 0.5117, 0.8389, 0.6], ["O", 0.594, 0.4882, 0.9617], ["O", 0.4949, 0.7033, 0.8823], ["O", 0.649, 0.4698, 0.4087], ["O", 0.1906, 0.7347, 0.1997], ["O", 0.9409, 0.2476, 0.0652], ["Ti", 0.3566, 0.6835, 0.2925], ["O", 0.7672, 0.3021, 0.5399], ["Ti", 0.1303, 0.5116, 0.8884], ["Si", 0.9056, 0.7374, 0.5131], ["O", 0.222, 0.7716, 0.7595], ["Ti", 0.3398, 0.2326, 0.0413], ["O", 0.2398, 0.5628, 0.3422], ["Ti", 0.1542, 0.4482, 0.433], ["O", 0.3745, 0.9099, 0.5457], ["O", 0.2627, 0.7681, 0.4106], ["O", 0.8105, 0.5696, 0.1533], ["O", 0.5941, 0.8631, 0.7413], ["Ti", 0.924, 0.5108, 0.2412], ["O", 0.5937, 0.7983, 0.4848], ["O", 0.9041, 0.0218, 0.026], ["Ti", 0.9153, 0.3175, 0.9094], ["O", 0.9315, 0.1925, 0.4641], ["O", 0.0547, 0.4324, 0.5637], ["O", 0.8993, 0.7691, 0.0415], ["O", 0.9823, 0.6824, 0.228], ["O", 0.0365, 0.1405, 0.2476], ["O", 0.4283, 0.6201, 0.1337], ["O", 0.7876, 0.8711, 0.2356], ["Si", 0.0467, 0.5569, 0.6252], ["O", 0.5676, 0.0125, 0.5843], ["O", 0.4141, 0.1428, 0.471], ["Ti", 0.9201, 0.8927, 0.9453], ["O", 0.8928, 0.8504, 0.5963], ["O", 0.4395, 0.3723, 0.3582], ["O", 0.7343, 0.6586, 0.8252], ["Ti", 0.0626, 0.2846, 0.1612], ["O", 0.3068, 0.7714, 0.9554], ["O", 0.0316, 0.8983, 0.8123], ["Ti", 0.2534, 0.7731, 0.5692], ["O", 0.6645, 0.0374, 0.117]]}, "notes_on_the_results": {"why_null": "Values of dielectric_dependent_pbe0_with_vibrations that aren't known to be sound are left out."}, "run_times": ["r²SCAN and HSE06 on the channel's crystal in our DFT code (8 atoms): 9 s on 16 vCPUs (AMD EPYC).", "melt and quench of the insulator on the channel with PET-MAD, 10 runs (234 atoms): 900 to 1,662 s each on 16 vCPUs (AMD EPYC, Intel Xeon).", "r²SCAN relaxation of the stack in our DFT code, 10 runs (234 atoms): 97 to 421 s each on 16 vCPUs (AMD EPYC, Intel Xeon).", "melt, quench and vibrations of the glass with PET-MAD, on its energy's gradient, 6 runs (108 atoms): 4,303 to 5,772 s each on 4 vCPUs (AMD EPYC).", "r²SCAN relaxation of the glass in our DFT code, 6 runs (108 atoms): 199 to 371 s each on 16 vCPUs (AMD EPYC, Intel Xeon).", "levels of the glass in our DFT code, once with HSE06 and twice with dielectric-dependent PBE0, 6 runs (108 atoms): 349 to 1,099 s each on 16 vCPUs (AMD EPYC, Intel Xeon)."]}